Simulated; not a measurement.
{"formula": "RhSbO4", "space_group": "I4_1md", "property": "refractive index and optical absorption", "method": {"name": "r²SCAN by independent particles, moved to HSE06's gap, without excitons, local fields, phonons or spin–orbit coupling", "program": "dft"}, "notes": ["The onsets share the error of HSE06's gap. In our tests on 13 compounds of Ru, Rh or Os without moments, to which it gave under 2.3 eV, HSE06's gap was always wider than the measured one, by 0.35 eV on average."], "caution": "Some of these results are doubtful; see the notes after them.", "structure": {"cell": {"a": 6.553, "c": 6.245}, "sites": [["Rh", "4a", 0, 0, 0], ["Sb", "4a", 0, 0, 0.4926], ["O", "8b", 0, 0.192, 0.7406], ["O", "8b", 0, 0.1924, 0.2511]], "relaxed_in": "r²SCAN", "starting_structure": "a calculated one from the Materials Project"}, "values": {"refractive_index_at_long_wavelengths": 2.38, "electronic_permittivity": 5.65, "refractive_index_at_589_nm": 2.53, "refractive_index_at_589_nm_by_polarisation": {"across c": 2.47, "along c": 2.65}, "birefringence_at_long_wavelengths": 0.185, "birefringence_at_589_nm": 0.178, "abbe_number": null, "onset_of_direct_absorption_at_1_per_μm_eV": 2.63, "onset_above_band_gap_eV": 0.65, "onset_of_direct_absorption_at_10_per_μm_eV": 3.1, "direct_absorption_at_589_nm_per_μm": 0, "efficiency_of_an_ideal_solar_cell_0.5_μm_thick_by_direct_absorption_percent": 7.7}, "ground_state": {"method": "r²SCAN", "program": "dft", "energy_above_hull_meV_per_atom": 0, "magnetic_order": "none"}, "notes_on_the_results": {"notes": ["The shift to HSE06's gap, of 1.27 eV, is probably set by d or f levels. It would then be false for the other transitions, and this spectrum far from the real one.", "Every transition is moved up by 1.27 eV, which makes the least direct gap 2.15 eV, as in HSE06. The band gap in HSE06 is 1.98 eV, and without phonons nothing is absorbed between the two.", "The transition across r²SCAN's least direct gap, at Γ, is forbidden or nearly so: its Kane energy 2|p|²/m is under 0.01 eV. The first transition at that point whose mean Kane energy is 1 eV or more lies 2.49 eV higher.", "Direct absorption that is under 1 per μm, but can still matter in a thick piece, begins at the least direct gap of 2.15 eV.", "Some polarisation reaches 1 per μm at 2.62 eV, and at 2.74 eV all of them do, a spread of 0.12 eV. By axis, it is first reached at 2.62 eV across c and 2.74 eV along c.", "Up to 9 eV, the mean ε₂, smoothed, has peaks of 3.9 at 4.3 eV and 8.9 at 7.0 eV.", "The mean index rises by 0.2117 from 656 to 486 nm, for an Abbe number of 7.2, which doesn't count, since the crystal absorbs at or near those wavelengths.", "Sunlight (AM1.5G) offers 15.0 mA/cm² above the band gap of 1.98 eV, of which a film 500 nm thick on a mirror, with no reflection at its front, absorbs 5.1 by direct transitions. With only the radiative loss of a perfect absorber with that gap, a film's efficiency would be 7.7%. That is as uncertain as the absorption near the edge.", "The shift exceeds the gap that it corrects, so the strength of the absorption near the edge is uncertain. If p, d or f levels of Sb form a band edge, spin–orbit coupling mixes them, which can brighten a weak or forbidden transition, though not one that parity forbids, and can shrink the spread between polarisations.", "The remaining notes are on the crystal's structure and ground state.", "An estimate puts this formula's other structure higher. It rests on a stored DFT result in the DFT code's r²SCAN+D4, shifted by a fit to the scale of the DFT code's r²SCAN. Only the shift depends on a structure that a learned potential relaxed.", "In our tests on compounds of Rh, Ir, Pd, Pt or Au with oxygen or a halogen, so narrow a gap in r²SCAN was typically 45 to 65% narrower than HSE06's, which may itself be too wide."], "on_the_method": {"known_error": "In our test on pyrite, in which so large a shift was set by d levels, this method put the edge of absorption over 1 eV too high."}}, "run_times": {"this_property": ["HSE06 single point with band energies (12 atoms, 5×5×5 k-mesh, bands at 8 k-points): 42 s on 16 vCPUs (AMD EPYC).", "r²SCAN single point with independent-particle optics, 2 runs (12 atoms, 256 k-points): 23 s (1 k-point for the optics, 26 empty bands) and 2.9 min (42 empty bands) on 4 vCPUs (AMD EPYC).", "Together these used 24 vCPU-minutes."]}}